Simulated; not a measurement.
{"formula": "Rb2EuGaSi4O12", "space_group": "C2/c", "property": "magnetic ordering temperature, exchange couplings and magnons", "method": {"name": "r²SCAN+U (U = 5.4 eV on Eu) linear response, with a classical Monte Carlo", "program": "The DFT code and UppASD 6.0.2", "known_error": "Our tests had too few crystals with such spins to give its error."}, "notes": ["These values belong to the calculated collinear order, which may well not be the real one, and another order would have others.", "The spins are turned slightly, with all the electrons free to relax, and the energy is mapped on E = −Σ J e·e over pairs of unit vectors, so a positive J favours parallel spins.", "The response is on a k-mesh of 24 points, with 812 empty bands and a smearing of 0.05 eV.", "The Curie–Weiss temperature is much rougher than an ordering temperature, and can have the wrong sign where couplings compete.", "With the same couplings, quantum spins S would have mean-field and Curie–Weiss temperatures (S + 1)/S times as large as these classical ones.", "The model leaves out the spins' dipolar energy, which matters where they order at a few kelvin.", "With a U the couplings and magnons may still be too strong. Classical spins order too low, which can hide that in the temperature.", "The remaining notes are on the crystal's structure and ground state.", "r²SCAN puts Eu's filled 4f levels too high, which narrows the gap of a compound of divalent Eu or closes it, and its volume can be 5% too small. It also binds trivalent Eu too weakly, by about 0.6 eV for each Eu atom beyond its usual error, in our test against measurement.", "Beside the open 4f shell of trivalent Ce, Eu or Yb, the gap in r²SCAN usually opens at the 4f levels, and was 4 to 8 times too narrow in our tests on five oxides.", "r²SCAN can choose the wrong magnetic order, or give one to a crystal that really has none."], "caution": "Some of these results are doubtful; see the notes after them.", "structure": {"cell": {"a": 27.12, "b": 7.354, "c": 14.936, "beta": 123.51}, "sites": [["Rb", "8f", 0.0348, 0.237, 0.4544], ["Rb", "8f", 0.1917, 0.0039, 0.9647], ["Eu", "8f", 0.231, 0.2179, 0.7501], ["Ga", "8f", 0.0694, 0.1991, 0.7258], ["Si", "8f", 0.0625, 0.2694, 0.9229], ["Si", "8f", 0.1194, 0.1404, 0.1617], ["Si", "8f", 0.1618, 0.4753, 0.2961], ["Si", "8f", 0.167, 0.4713, 0.5082], ["O", "8f", 0.005, 0.3237, 0.6201], ["O", "8f", 0.0675, 0.1381, 0.8417], ["O", "8f", 0.0727, 0.0101, 0.1655], ["O", "8f", 0.0927, 0.1536, 0.0334], ["O", "8f", 0.0974, 0.4598, 0.9427], ["O", "8f", 0.1124, 0.3426, 0.201], ["O", "8f", 0.1395, 0.3143, 0.7717], ["O", "8f", 0.1717, 0.2946, 0.5755], ["O", "8f", 0.1754, 0.4035, 0.4113], ["O", "8f", 0.1871, 0.0767, 0.2287], ["O", "8f", 0.212, 0.3653, 0.0741], ["O", "8f", 0.2221, 0.4789, 0.3]], "relaxed_in": "r²SCAN", "starting_structure": "a measured one from the Crystallography Open Database"}, "values": {"curie_temperature_K": null}, "ground_state": {"method": "r²SCAN", "program": "dft", "energy_above_hull_meV_per_atom": 0, "magnetic_order": "ferromagnetic", "kind_of_order_is_decided_in_this_method": false}, "notes_on_the_results": {"notes": ["None of the figures below is given as a value, since its Eu has the moment of the trivalent ion, whose real orbital moment cancels its spin, so that the real crystal may lack the model's spins on Eu.", "In this calculation it is an insulator. Its spins are Eu 6.00 μB, with what they induce around them.", "The chief couplings in meV, each with the first atom's number of such neighbours: Eu–Eu −0.05 (2 at 3.82 Å).", "All of one atom's couplings add up to: Eu −0.11 meV. The model fades them out between 7 and 14 Å, and each sum is of the faded ones, though the chief couplings are given whole.", "Cooled in UppASD, the model ends in a spiral or canted state, 0.11 meV per spin below this order. In that state the Eu–Eu pairs at 3.82 Å that are parallel in this order have a mean cosine of −1.00, and the Eu–Eu pairs at 8.10 Å that are parallel in this order have a mean cosine of −1.00.", "In a classical Monte Carlo (UppASD) the cooled state orders at 0.04 K, against 0.41 K in mean field. That state isn't the collinear order that was calculated. Couplings from small turns may not hold so far from the calculated order, so they suggest only that turning some spins would lower it. Its couplings of over a twentieth of the strongest join the spins only into chains. The Monte Carlo's figure then rests on what little holds the order together, and on the shape of the sample that was simulated, so it isn't given as a value. Whether and where the real crystal orders would also depend on quantum fluctuations and on the anisotropy, which is left out. The Curie–Weiss temperature is −0.42 K for these classical spins.", "In our tests this response put near neighbours' couplings up to about 4 meV too far in favour of the order that it started from. With couplings as weak as these, that can decide whether the order is stable, and raise its temperature and its magnons' energies and speeds.", "The remaining notes are on the crystal's structure and ground state.", "Its Eu has a moment of about 6 μB, which marks it as trivalent, or nearly so. The real trivalent ion has no moment in its ground state, since its orbital moment, which is left out here, cancels its spin. r²SCAN also puts its one empty majority-spin 4f level at or just above the Fermi level, which closes any real gap or makes it far too narrow.", "The magnetic order is undecided, since the lowest states are too close to rank with confidence."]}, "run_times": {"this_property": ["r²SCAN+U single point (80 atoms, 16 k-points, spin-polarised, light settings): 1.8 min on 16 vCPUs (Intel Xeon).", "r²SCAN+U single point with exchange couplings (80 atoms, 24 k-points, spin-polarised): 60 min on 32 vCPUs (Intel Xeon).", "UppASD, classical Heisenberg Monte Carlo temperature scan with the model's ground state (4 spins and 66 couplings per cell, supercells of some thousands of spins): 70 s on 16 vCPUs (AMD EPYC).", "Together these used 33 vCPU-hours."]}}